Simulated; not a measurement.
{"material": "Ba₀.₅Pb₀.₅TiO₃/AgNbO₃ on SrTiO₃(001)", "family": "junctions of perovskite oxides", "design": {"substrate": "SrTiO3", "face": "001", "first": "Ba0.5Pb0.5TiO3", "second": "AgNbO3"}, "junction": "Ba₀.₅Pb₀.₅TiO₃/AgNbO₃ on SrTiO₃(001)", "structure": "perovskite", "substrate": "SrTiO₃", "face": "(001)", "method": {"program": "dft", "version": "0.2.0 for most permittivities and relaxations of superlattices", "settings": "PAW at 520 eV. Each layer is relaxed in r²SCAN as a strained bulk crystal. Its band edges are those of a dielectric-dependent hybrid, which is PBE0 with its share of exact exchange set once to the inverse of the layer's electronic permittivity in r²SCAN. r²SCAN adds the shifts from a finer k-mesh and from spin–orbit coupling. The potentials at the atoms of an r²SCAN superlattice line up the two layers, whose middles are held while the interfaces relax, and the barriers are the mean of its two interfaces'."}, "check_against_measurements": {"summary": "The barrier for holes was compared with five measured junctions (Schafranek et al., 2011; Treske et al., 2015; Baniecki et al., 2017; Kim et al., 2019; Hoffmann et al., 2026), which are too few for a verdict. Two of the five are photoemission values that their authors think 0.3 and 0.4 eV too small, and two more junctions were left out since laboratories disagree. Its mean error was 0.58 eV in a value, more than the measured values' mean size of 0.34 eV, and 0.43 eV in a change between two junctions, which beats predicting no change (0.73 eV) only through one of the five. Two barriers calculated as 1.1 eV were measured as 0.16 and 0.30 eV, and one calculated as −0.54 eV as 0.15 eV. HSE06, which hadn't been chosen beforehand, did better on the same five, with 0.37 eV in a value and 0.16 eV in a change. The barrier for electrons did worse than predicting no change, with a mean error of 1.2 eV on six junctions, whose values were derived from valence offsets and gaps, or from tunnelling fits that their authors call underestimates (Kim et al., 2017 and 2019; Cho et al., 2021). Alloys and the gaps are unchecked.", "properties": {"barrier for holes": {"bar": "missed, with too few cases, an error in a change of 0.43 eV, against a bar of 0.35 and 0.73 for predicting no change, and an error in a value of 0.58 eV, against a bar of 0.17", "least_change_taken_as_resolved": "0.75 eV"}}, "failed": {"barrier for electrons": "an error in a change of 0.83 eV, against a bar of 0.13 and 0.27 for predicting no change"}}, "warnings": "An alloy is one small ordered cell, the interfaces are undoped, and the atoms don't vibrate. Whether a layer could be grown, or would relax its strain, separate or take another structure, is untested. Each bulk layer keeps a centre of inversion, so a ferroelectric is calculated unpolarised. The superlattice's free planes can polarise. In five junctions with a titanate, barring their moves in the plane changed the r²SCAN line-up by up to 0.05 eV. Relaxed in the DFT code's r²SCAN, eleven alloys' lattice constants lay from 0.1% below to 0.8% above the interpolated ones, so an alloy's strains can be out by that much. Two B cations in equal amounts are in rock-salt order, whose gap may be far from a random alloy's. The layers share an AO plane at one interface and a BO₂ plane at the other, and the barriers are the mean of the two. Those planes leave no charge even where the cations' valences differ, so any electron gas is left out.", "definitions": "The barrier for electrons is the second layer's conduction edge less the first's, and that for holes is the first's valence edge less the second's. Of the four methods, the last is the result, and the only one that the check against measurements speaks of. The substrate only sets the lattice in the plane. Strain is positive under tension, against a lattice that in an alloy is interpolated linearly between calculated ones.", "barriers_from_the_first_layer_into_the_second_eV": {"r²SCAN": {"electrons": -0.389, "holes": 0.095}, "HSE06": {"electrons": -0.58, "holes": 0.498}, "dielectric-dependent hybrid": {"electrons": -0.52, "holes": 0.259}, "that hybrid with spin–orbit coupling": {"electrons": -0.494, "holes": 0.207}}, "calculated_alignment": "staggered (type II)", "layers": [{"material": "Ba₀.₅Pb₀.₅TiO₃", "is_an_ordered_model_of_an_alloy": true, "strains_along_the_cell_vectors_in_the_plane_percent": [-1.46, -1.46], "principal_strains_in_the_plane_percent": [-1.46, -1.46], "strain_along_the_growth_percent": 1.21, "mean_bonds_A": {"Ti–O": 1.971}, "mean_B_O_B_angles_degrees": {"in the plane": 179.4, "across the plane": 180.0}, "electronic_permittivity_r2scan": 6.72, "share_of_exact_exchange": 0.149, "orbitals_of_the_edges_r2scan": {"valence": {"O 2p": 0.739, "Pb 6s": 0.26}, "conduction": {"Ti 3d": 0.998}}, "gap_eV": {"r²SCAN": 1.756, "HSE06": 2.552, "dielectric-dependent hybrid": 2.501, "that hybrid with spin–orbit coupling": 2.465}, "structure_before_relaxing_A": {"symbols": ["O", "O", "O", "O", "O", "O", "O", "O", "O", "O", "O", "O", "Ti", "Ti", "Ti", "Ti", "Ba", "Pb", "Ba", "Pb"], "cell": [[5.524, 0.0, 0.0], [0.0, 5.524, 0.0], [0.0, 0.0, 7.999412]], "positions": [[1.2429, 1.5191, -0.199962], [4.0049, 1.2429, 0.199962], [1.5191, 4.2811, -0.199962], [4.2811, 4.0049, 0.199962], [0.276232, 0.0, 1.999853], [2.485768, 2.762, 1.999853], [1.2429, 1.5191, 4.199668], [4.0049, 1.2429, 3.799744], [1.5191, 4.2811, 4.199668], [4.2811, 4.0049, 3.799744], [-0.276232, 0.0, 5.999559], [3.038232, 2.762, 5.999559], [0.0, 0.0, 0.0], [2.762, 2.762, 0.0], [0.0, 0.0, 3.999706], [2.762, 2.762, 3.999706], [2.762, 0.0, 1.999853], [0.0, 2.762, 1.999853], [2.762, 0.0, 5.999559], [0.0, 2.762, 5.999559]]}, "structure_after_relaxing_A": {"symbols": ["O", "O", "O", "O", "O", "O", "O", "O", "O", "O", "O", "O", "Ti", "Ti", "Ti", "Ti", "Ba", "Pb", "Ba", "Pb"], "cell": [[5.524, 0.0, 0.0], [0.0, 5.524, 0.0], [0.0, 0.0, 8.024767]], "positions": [[1.37416, 1.387846, 8.024655], [4.149729, 1.387726, 0.000211], [1.374271, 4.136274, 8.024557], [4.14984, 4.136154, 0.000113], [0.000248, -8.2e-05, 2.006192], [2.761633, 2.762015, 2.006192], [1.37416, 1.387846, 4.012496], [4.149729, 1.387726, 4.012173], [1.374271, 4.136274, 4.012594], [4.14984, 4.136154, 4.012271], [5.523752, 8.2e-05, 6.018575], [2.762367, 2.761985, 6.018575], [-0.0, 0.0, 0.0], [2.762, 2.762, 0.0], [-0.0, 0.0, 4.012384], [2.762, 2.762, 4.012384], [2.762056, -6e-06, 2.006192], [0.000102, 2.761954, 2.006192], [2.761944, 6e-06, 6.018575], [-0.000102, 2.762046, 6.018575]]}}, {"material": "AgNbO₃", "is_an_ordered_model_of_an_alloy": false, "strains_along_the_cell_vectors_in_the_plane_percent": [-0.56, -0.56], "principal_strains_in_the_plane_percent": [-0.56, -0.56], "strain_along_the_growth_percent": 0.52, "mean_bonds_A": {"Nb–O": 1.991}, "mean_B_O_B_angles_degrees": {"in the plane": 158.2, "across the plane": 163.7}, "electronic_permittivity_r2scan": 7.23, "share_of_exact_exchange": 0.138, "orbitals_of_the_edges_r2scan": {"valence": {"O 2p": 0.424, "Ag 4d": 0.575}, "conduction": {"Nb 4d": 0.999}}, "gap_eV": {"r²SCAN": 1.462, "HSE06": 2.469, "dielectric-dependent hybrid": 2.24, "that hybrid with spin–orbit coupling": 2.178}, "structure_before_relaxing_A": {"symbols": ["O", "O", "O", "O", "O", "O", "O", "O", "O", "O", "O", "O", "Nb", "Nb", "Nb", "Nb", "Ag", "Ag", "Ag", "Ag"], "cell": [[5.524, 0.0, 0.0], [0.0, 5.524, 0.0], [0.0, 0.0, 7.882423]], "positions": [[1.2429, 1.5191, -0.197059], [4.0049, 1.2429, 0.197059], [1.5191, 4.2811, -0.197059], [4.2811, 4.0049, 0.197059], [0.276202, 0.0, 1.970606], [2.485798, 2.762, 1.970606], [1.2429, 1.5191, 4.138271], [4.0049, 1.2429, 3.744152], [1.5191, 4.2811, 4.138271], [4.2811, 4.0049, 3.744152], [-0.276202, 0.0, 5.911817], [3.038202, 2.762, 5.911817], [0.0, 0.0, 0.0], [2.762, 2.762, 0.0], [0.0, 0.0, 3.941211], [2.762, 2.762, 3.941211], [2.762, 0.0, 1.970606], [0.0, 2.762, 1.970606], [2.762, 0.0, 5.911817], [0.0, 2.762, 5.911817]]}, "structure_after_relaxing_A": {"symbols": ["O", "O", "O", "O", "O", "O", "O", "O", "O", "O", "O", "O", "Nb", "Nb", "Nb", "Nb", "Ag", "Ag", "Ag", "Ag"], "cell": [[5.524, 0.0, 0.0], [0.0, 5.524, 0.0], [0.0, 0.0, 7.897162]], "positions": [[1.153519, 1.605676, 7.697595], [3.915519, 1.156324, 0.199567], [1.608481, 4.367676, 7.697595], [4.370481, 3.918324, 0.199567], [0.277247, 0.056653, 1.974291], [2.484753, 2.818653, 1.974291], [1.153519, 1.605676, 4.148148], [3.915519, 1.156324, 3.749014], [1.608481, 4.367676, 4.148148], [4.370481, 3.918324, 3.749014], [5.246753, -0.056653, 5.922872], [3.039247, 2.705347, 5.922872], [0.0, 0.0, -0.0], [2.762, 2.762, -0.0], [0.0, 0.0, 3.948581], [2.762, 2.762, 3.948581], [2.760352, -0.04939, 1.974291], [0.001648, 2.71261, 1.974291], [2.763648, 0.04939, 5.922872], [-0.001648, 2.81139, 5.922872]]}}], "superlattice": {"thicknesses_A": {"AgNbO₃": 21.7, "Ba₀.₅Pb₀.₅TiO₃": 26.1}, "atoms_held": [1, 3, 6, 8, 11, 14, 17, 20, 23, 26, 29, 31, 34, 36, 39, 42, 45, 48, 51, 53, 56, 59, 63, 66, 70, 73, 76, 79, 82, 85, 89, 92, 95, 98, 102, 105, 108, 111, 115, 118], "structure_before_relaxing_A": {"symbols": ["O", "O", "O", "O", "O", "O", "O", "O", "O", "O", "O", "O", "O", "O", "O", "O", "O", "O", "O", "O", "O", "O", "O", "O", "O", "O", "O", "O", "O", "O", "O", "O", "O", "Nb", "Nb", "Nb", "Nb", "Nb", "Nb", "Nb", "Nb", "Nb", "Nb", "Nb", "Ag", "Ag", "Ag", "Ag", "Ag", "Ag", "Ag", "Ag", "Ag", "Ag", "Ag", "O", "O", "O", "O", "O", "O", "O", "O", "O", "O", "O", "O", "O", "O", "O", "O", "O", "O", "O", "O", "O", "O", "O", "O", "O", "O", "O", "O", "O", "O", "O", "O", "O", "O", "O", "O", "O", "O", "O", "Ti", "Ti", "Ti", "Ti", "Ti", "Ti", "Ti", "Ti", "Ti", "Ti", "Ti", "Ti", "Ti", "Ba", "Ba", "Ba", "Pb", "Pb", "Pb", "Ba", "Ba", "Ba", "Ba", "Pb", "Pb", "Pb"], "cell": [[5.524, 0.0, 0.0], [0.0, 5.524, 0.0], [0.0, 0.0, 47.797688]], "positions": [[1.153519, 1.605676, 47.598121], [1.153519, 1.605676, 7.697595], [1.153519, 1.605676, 15.594757], [3.915519, 1.156324, 8.096729], [3.915519, 1.156324, 15.993891], [1.608481, 4.367676, 47.598121], [1.608481, 4.367676, 7.697595], [1.608481, 4.367676, 15.594757], [4.370481, 3.918324, 8.096729], [4.370481, 3.918324, 15.993891], [0.277247, 0.056653, 1.974291], [0.277247, 0.056653, 9.871453], [0.277247, 0.056653, 17.768615], [2.484753, 2.818653, 1.974291], [2.484753, 2.818653, 9.871453], [2.484753, 2.818653, 17.768615], [1.153519, 1.605676, 4.148148], [1.153519, 1.605676, 12.04531], [1.153519, 1.605676, 19.942472], [3.915519, 1.156324, 3.749014], [3.915519, 1.156324, 11.646176], [3.915519, 1.156324, 19.543338], [1.608481, 4.367676, 4.148148], [1.608481, 4.367676, 12.04531], [1.608481, 4.367676, 19.942472], [4.370481, 3.918324, 3.749014], [4.370481, 3.918324, 11.646176], [4.370481, 3.918324, 19.543338], [5.246753, 5.467347, 5.922872], [5.246753, 5.467347, 13.820034], [3.039247, 2.705347, 5.922872], [3.039247, 2.705347, 13.820034], [3.039247, 2.705347, 21.717196], [0.0, 0.0, -0.0], [0.0, 0.0, 7.897162], [0.0, 0.0, 15.794324], [2.762, 2.762, 7.897162], [2.762, 2.762, 15.794324], [0.0, 0.0, 3.948581], [0.0, 0.0, 11.845743], [0.0, 0.0, 19.742905], [2.762, 2.762, 3.948581], [2.762, 2.762, 11.845743], [2.762, 2.762, 19.742905], [2.760352, 5.47461, 1.974291], [2.760352, 5.47461, 9.871453], [2.760352, 5.47461, 17.768615], [0.001648, 2.71261, 1.974291], [0.001648, 2.71261, 9.871453], [0.001648, 2.71261, 17.768615], [2.763648, 0.04939, 5.922872], [2.763648, 0.04939, 13.820034], [5.522352, 2.81139, 5.922872], [5.522352, 2.81139, 13.820034], [5.522352, 2.81139, 21.717196], [1.37416, 1.387846, 23.723275], [1.37416, 1.387846, 31.748042], [1.37416, 1.387846, 39.772809], [4.149729, 1.387726, 23.723598], [4.149729, 1.387726, 31.748365], [4.149729, 1.387726, 39.773132], [4.149729, 1.387726, 0.000211], [1.374271, 4.136274, 23.723177], [1.374271, 4.136274, 31.747944], [1.374271, 4.136274, 39.772711], [4.14984, 4.136154, 23.7235], [4.14984, 4.136154, 31.748267], [4.14984, 4.136154, 39.773034], [4.14984, 4.136154, 0.000113], [0.000248, 5.523918, 25.729579], [0.000248, 5.523918, 33.754346], [0.000248, 5.523918, 41.779113], [2.761633, 2.762015, 25.729579], [2.761633, 2.762015, 33.754346], [2.761633, 2.762015, 41.779113], [1.37416, 1.387846, 27.735883], [1.37416, 1.387846, 35.76065], [1.37416, 1.387846, 43.785417], [4.149729, 1.387726, 27.73556], [4.149729, 1.387726, 35.760327], [4.149729, 1.387726, 43.785094], [1.374271, 4.136274, 27.735981], [1.374271, 4.136274, 35.760748], [1.374271, 4.136274, 43.785515], [4.14984, 4.136154, 27.735658], [4.14984, 4.136154, 35.760425], [4.14984, 4.136154, 43.785192], [5.523752, 8.2e-05, 21.717195], [5.523752, 8.2e-05, 29.741962], [5.523752, 8.2e-05, 37.766729], [5.523752, 8.2e-05, 45.791496], [2.762367, 2.761985, 29.741962], [2.762367, 2.761985, 37.766729], [2.762367, 2.761985, 45.791496], [0.0, 0.0, 23.723387], [0.0, 0.0, 31.748154], [0.0, 0.0, 39.772921], [2.762, 2.762, 23.723387], [2.762, 2.762, 31.748154], [2.762, 2.762, 39.772921], [2.762, 2.762, -0.0], [0.0, 0.0, 27.735771], [0.0, 0.0, 35.760538], [0.0, 0.0, 43.785305], [2.762, 2.762, 27.735771], [2.762, 2.762, 35.760538], [2.762, 2.762, 43.785305], [2.762056, 5.523994, 25.729579], [2.762056, 5.523994, 33.754346], [2.762056, 5.523994, 41.779113], [0.000102, 2.761954, 25.729579], [0.000102, 2.761954, 33.754346], [0.000102, 2.761954, 41.779113], [2.761944, 6e-06, 21.717195], [2.761944, 6e-06, 29.741962], [2.761944, 6e-06, 37.766729], [2.761944, 6e-06, 45.791496], [5.523898, 2.762046, 29.741962], [5.523898, 2.762046, 37.766729], [5.523898, 2.762046, 45.791496]]}, "structure_after_relaxing_A": {"symbols": ["O", "O", "O", "O", "O", "O", "O", "O", "O", "O", "O", "O", "O", "O", "O", "O", "O", "O", "O", "O", "O", "O", "O", "O", "O", "O", "O", "O", "O", "O", "O", "O", "O", "Nb", "Nb", "Nb", "Nb", "Nb", "Nb", "Nb", "Nb", "Nb", "Nb", "Nb", "Ag", "Ag", "Ag", "Ag", "Ag", "Ag", "Ag", "Ag", "Ag", "Ag", "Ag", "O", "O", "O", "O", "O", "O", "O", "O", "O", "O", "O", "O", "O", "O", "O", "O", "O", "O", "O", "O", "O", "O", "O", "O", "O", "O", "O", "O", "O", "O", "O", "O", "O", "O", "O", "O", "O", "O", "O", "Ti", "Ti", "Ti", "Ti", "Ti", "Ti", "Ti", "Ti", "Ti", "Ti", "Ti", "Ti", "Ti", "Ba", "Ba", "Ba", "Pb", "Pb", "Pb", "Ba", "Ba", "Ba", "Ba", "Pb", "Pb", "Pb"], "cell": [[5.524, 0.0, 0.0], [0.0, 5.524, 0.0], [0.0, 0.0, 47.797688]], "positions": [[1.428216, 1.397781, 47.679816], [1.153519, 1.605676, 7.697595], [1.131098, 1.633457, 15.577788], [3.915519, 1.156324, 8.096729], [3.876433, 1.095823, 15.935537], [1.307918, 4.113253, 47.663035], [1.608481, 4.367676, 7.697595], [1.618569, 4.367127, 15.629773], [4.370481, 3.918324, 8.096729], [4.391486, 3.88894, 16.008591], [0.255109, 0.056045, 2.012016], [0.277247, 0.056653, 9.871453], [0.200919, 0.127199, 17.748925], [2.51351, 2.787883, 1.999129], [2.484753, 2.818653, 9.871453], [2.518626, 2.730487, 17.752844], [1.12279, 1.640167, 4.16424], [1.153519, 1.605676, 12.04531], [1.155, 1.61307, 19.957639], [3.871026, 1.127648, 3.765974], [3.915519, 1.156324, 11.646176], [3.91719, 1.171435, 19.633137], [1.637592, 4.404644, 4.147449], [1.608481, 4.367676, 12.04531], [1.631649, 4.403567, 19.723074], [4.418515, 3.892465, 3.74525], [4.370481, 3.918324, 11.646176], [4.350742, 3.93807, 19.615748], [5.241216, 5.44739, 5.931313], [5.246753, 5.467347, 13.820034], [3.038695, 2.701187, 5.925691], [3.039247, 2.705347, 13.820034], [2.876692, 2.805259, 21.715333], [-0.001328, -0.056786, 0.084252], [0.0, 0.0, 7.897162], [0.140698, 0.030917, 15.770428], [2.762, 2.762, 7.897162], [2.910676, 2.724822, 15.807517], [-0.039741, 0.174348, 3.990148], [0.0, 0.0, 11.845743], [-0.065421, -0.041271, 19.728659], [2.803198, 2.937103, 3.952648], [2.762, 2.762, 11.845743], [2.660282, 2.747208, 19.738506], [2.745505, 5.555705, 1.922363], [2.760352, 5.47461, 9.871453], [2.791034, 5.454812, 17.735569], [0.01311, 2.773945, 1.899911], [0.001648, 2.71261, 9.871453], [0.019107, 2.728159, 17.790881], [2.717675, 0.117191, 5.93764], [2.763648, 0.04939, 13.820034], [5.55506, 2.872962, 5.938387], [5.522352, 2.81139, 13.820034], [5.452567, 2.747248, 21.932604], [1.420742, 1.386807, 23.725671], [1.37416, 1.387846, 31.748042], [1.368826, 1.421527, 39.763488], [4.190481, 1.390628, 23.767222], [4.149729, 1.387726, 31.748365], [4.162318, 1.425477, 39.773585], [4.200449, 1.538894, 0.066248], [1.415255, 4.148815, 23.757281], [1.374271, 4.136274, 31.747944], [1.377535, 4.181013, 39.764335], [4.167208, 4.162369, 23.80245], [4.14984, 4.136154, 31.748267], [4.150382, 4.180905, 39.772306], [4.020577, 4.289757, 0.118399], [0.011507, 5.548677, 25.743303], [0.000248, 5.523918, 33.754346], [0.012274, 5.606925, 41.790975], [2.828808, 2.756331, 25.745493], [2.761633, 2.762015, 33.754346], [2.757556, 2.770257, 41.746558], [1.414968, 1.3876, 27.763183], [1.37416, 1.387846, 35.76065], [1.371839, 1.442635, 43.809217], [4.193807, 1.398144, 27.749041], [4.149729, 1.387726, 35.760327], [4.164317, 1.443434, 43.75458], [1.418097, 4.151296, 27.756833], [1.374271, 4.136274, 35.760748], [1.386079, 4.198161, 43.803503], [4.189309, 4.142933, 27.742283], [4.14984, 4.136154, 35.760425], [4.149119, 4.192628, 43.755039], [5.470737, -0.076063, 21.695217], [5.517152, 0.007179, 29.749907], [5.523752, 8.2e-05, 37.766729], [5.455356, 0.102624, 45.814347], [2.823392, 2.764392, 29.746862], [2.762367, 2.761985, 37.766729], [2.849808, 2.781553, 45.755443], [-0.081659, -0.009673, 23.779065], [0.0, 0.0, 31.748154], [-0.00328, -0.062046, 39.738637], [2.65859, 2.76974, 23.753141], [2.762, 2.762, 31.748154], [2.751693, 2.720229, 39.806246], [2.728511, 2.704647, 0.127642], [-0.064045, -0.009517, 27.758657], [0.0, 0.0, 35.760538], [-0.013254, -0.081765, 43.734063], [2.66182, 2.757907, 27.754545], [2.762, 2.762, 35.760538], [2.75226, 2.720661, 43.849479], [2.722673, 5.525266, 25.761219], [2.762056, 5.523994, 33.754346], [2.75624, 5.505086, 41.773622], [-0.1694, 2.735543, 25.716839], [0.000102, 2.761954, 33.754346], [-0.027395, 2.625002, 41.756], [2.730137, 0.019099, 21.834757], [2.74013, -0.001744, 29.756609], [2.761944, 6e-06, 37.766729], [2.748551, -0.018484, 45.784967], [5.42256, 2.745894, 29.749713], [5.523898, 2.762046, 37.766729], [5.482019, 2.616489, 45.727779]]}}, "run_times": ["r²SCAN relaxation of a strained layer in the DFT code, 4 runs (20 atoms): 22 to 40 s each on 16 vCPUs (AMD EPYC).", "r²SCAN bands and permittivity of a strained layer in the DFT code, 2 runs (20 atoms): 57 to 89 s each on 16 vCPUs (AMD EPYC).", "r²SCAN, HSE06, dielectric-dependent hybrid and spin–orbit levels of a strained layer in the DFT code, 2 runs (20 atoms): 130 to 160 s each on 16 vCPUs (AMD EPYC, Intel Xeon).", "r²SCAN relaxation of the superlattice (120 atoms): 646 s on 16 vCPUs (AMD EPYC)."]}